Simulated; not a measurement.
{"formula": "Ta5W4Ir", "space_group": "P4/mmm", "property": "plasma frequency and Fermi velocity", "method": {"name": "r²SCAN", "program": "The DFT code and BoltzTraP2 26.3.1", "known_error": "In our tests on 28 metals, its plasma frequencies missed the measured ones by 13% in the median and were mostly too high, most of all in the magnets Fe and FeSn, at 1.7 and 2.6 times the measured."}, "notes": ["BoltzTraP2 interpolated the bands from 814 irreducible k-points. The sums over the Fermi surface are at 300 K, without spin–orbit coupling. The plasma frequency is Drude's, unscreened. All electrons are taken to have one mean free path λ, which isn't calculated. Correlations that make electrons heavier are left out."], "values": {"plasma_frequency_eV": 5.03, "rms_fermi_velocity_1e5_m_per_s": 5.57, "resistivity_times_mean_free_path_1e-16_ohm_m2": 12.3, "lowest_plasma_frequency_eV": 4.26, "highest_plasma_frequency_eV": 5.37, "resistivity_times_mean_free_path_along_best_axis_1e-16_ohm_m2": 10.7, "resistivity_times_mean_free_path_along_worst_axis_1e-16_ohm_m2": 17.4}, "structure": {"cell": {"a": 3.23, "c": 15.999}, "sites": [["Ta", "1a", 0, 0, 0], ["Ta", "2g", 0, 0, 0.2023], ["Ta", "2g", 0, 0, 0.4007], ["W", "2h", 0.5, 0.5, 0.1007], ["W", "2h", 0.5, 0.5, 0.3034], ["Ir", "1d", 0.5, 0.5, 0.5]], "relaxed_in": "r²SCAN", "starting_structure": "a calculated one from the Alexandria database"}, "ground_state": {"method": "r²SCAN", "program": "dft", "energy_above_hull_meV_per_atom": 73, "magnetic_order": "none"}, "notes_on_the_results": {"notes": ["The plasma frequency is 5.37 eV in the ab plane and 4.26 along c, with a root mean square of 5.03. On their own k-mesh, these sums have 0.52 states per eV and atom at the Fermi level.", "The resistivity times λ is 10.7 × 10⁻¹⁶ Ω m² in the ab plane and 17.4 along c, with a harmonic mean of 12.3."]}, "run_times": {"this_property": ["r²SCAN single point with band energies (10 atoms, 288 k-points, bands at 56 k-points): 18 s on 4 vCPUs (AMD EPYC).", "r²SCAN single point with band energies, 6 runs (10 atoms, 288 k-points): from 12 s (bands at 320 k-points) to 21 s (bands at 814 k-points) on 16 vCPUs, summing to 1.7 min.", "BoltzTraP2, band interpolation and Boltzmann transport, 4 runs (10 atoms, 13 bands): from 5 s (56 irreducible k-points) to 9 s (814 irreducible k-points) on 4 vCPUs, summing to 27 s.", "Together these used 30 vCPU-minutes."]}}